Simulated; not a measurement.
{"formula": "RbPaPuO6", "space_group": "Imma", "property": "band gap", "method": {"name": "HSE06, without phonons or spin–orbit coupling", "program": "dft", "known_error": "We have no test on such magnets, and in our tests on four magnetic dioxides of actinides HSE06 missed the measured gap by 0.3 eV on average."}, "notes": ["Whether the gap is direct is judged in the zone of the magnetic cell, which is twice as large as the crystal's primitive cell and folds its bands.", "HSE06 with spin–orbit coupling isn't set up here for magnets.", "Spin–orbit coupling, which is left out, splits a partly filled f shell, and may change this gap markedly.", "The remaining notes are on the crystal's structure and ground state.", "Few compounds of Pa have been made, so a missing competing phase is likelier than usual.", "A partly filled 5f shell has several states in r²SCAN, and a calculation can end in one that is up to 0.1 eV per atom above the lowest, with another gap and another ranking of the magnetic orders.", "r²SCAN puts the filled 5f levels of plutonium too high and the empty ones too low, so the real gap may be much wider than r²SCAN's, as it was by 1.5 to 2 eV in our tests of three dioxides.", "The ground state's band edges weren't searched for again with spin–orbit coupling, so its gap with that may be too wide. The ground state's two gaps alone don't show whether spin–orbit coupling has inverted the bands.", "r²SCAN can choose the wrong magnetic order, or give one to a crystal that really has none."], "caution": "Some of these results are doubtful; see the notes after them.", "values": {"band_gap_eV": 2.31, "gap_type": "direct", "least_direct_gap_eV": 2.31, "band_gap_with_spin_orbit_eV": null}, "structure": {"cell": {"a": 7.924, "b": 7.95, "c": 11.062}, "sites": [["Rb", "4e", 0, 0.25, 0.5986], ["Pa", "4a", 0, 0, 0], ["Pu", "4c", 0.25, 0.25, 0.25], ["O", "4e", 0, 0.25, 0.3131], ["O", "4e", 0, 0.25, 0.9303], ["O", "16j", 0.2001, 0.0663, 0.127]], "relaxed_in": "r²SCAN", "starting_structure": "a calculated one from the Alexandria database"}, "ground_state": {"method": "r²SCAN", "program": "dft", "energy_above_hull_meV_per_atom": 106, "band_gap_eV": 0.63, "band_gap_with_spin_orbit_eV": 0.68, "magnetic_order": "antiferromagnetic"}, "notes_on_the_results": {"notes": ["HSE06's state is the lower of two that were found with the d or f orbitals filled differently, by 49 meV per atom.", "The remaining notes are on the crystal's structure and ground state.", "The crystal's relaxation moved far from the starting structure.", "The ground state's moments on plutonium are the spins alone, without the orbital moments that spin–orbit coupling brings. The real moments on plutonium, and their order, may be quite different, or they may vanish."]}, "run_times": {"this_property": ["HSE06 single point with band energies, 2 runs (36 atoms, 15 k-points, bands at 3 k-points, spin-polarised): 10 to 15 min each on 32 vCPUs (AMD EPYC).", "PBEsol+U single point, 2 runs (36 atoms, 4 k-points, spin-polarised): 32 to 47 s each on 4 vCPUs (Intel Xeon).", "PBEsol+U single point (36 atoms, 4 k-points, spin-polarised): 1.9 min on 16 vCPUs (Intel Xeon).", "PBEsol+U search for the lowest filling of the orbitals (36 atoms, 4 k-points, spin-polarised, light settings): 3.5 min on 4 vCPUs (Intel Xeon).", "Together these used 14 vCPU-hours."]}}